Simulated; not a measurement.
{"formula": "Rb3Tl3GeO8", "space_group": "R-3m", "property": "relaxed structure and formation energy", "method": {"name": "r²SCAN", "program": "our DFT code", "known_error": "On oxides and halides in our tests, it missed measured formation enthalpies by 0.07 eV per atom and volumes by 1% on average. Its competing phases and elements may have used any of our builds. Put on one zero, their energies agreed within 0.13 meV per atom in nine of ten, but about one magnetic run in fifty ended in another state."}, "notes": ["A learned potential took the relaxation's first steps, and DFT finished it. No distortion of lower symmetry was looked for, except any that an order of spins or orbitals brings, so the crystal may be unstable against one.", "The values with spin–orbit coupling rest on a further run, with no atom moved. All the others leave it out. In our tests on six compounds, our DFT code and VASP differed by 0.01 eV per atom on average in the coupling's effect on the formation energy.", "The hull is built from a list of measured and predicted phases of these elements, in the same method. Most of those were relaxed by a learned potential and then loosely by DFT, which in a few left the potential's cell as it was.", "Without spin–orbit coupling, which lowers free atoms of Tl, Pb, Bi and Po, the cohesive energy is too high.", "A label such as O1 counts that element's sites, in the structure's order.", "The formation energy is relative to bcc Rb, hcp Tl, diamond Ge and O₂ molecules.", "Our list of phases has no other structure of this formula, so none was compared.", "The gap in r²SCAN is typically 20 to 30% too narrow, by our tests."], "structure": {"cell": {"a": 6.647, "c": 19.668}, "sites": [["Rb", "9d", 0.5, 0, 0.5], ["Tl", "9e", 0.5, 0, 0], ["Ge", "3a", 0, 0, 0], ["O", "6c", 0, 0, 0.2733], ["O", "18h", 0.1428, 0.8572, 0.0548]], "relaxed_in": "r²SCAN", "before_relaxation": {"source": "a calculated one from the Alexandria database", "space_group": "R-3m", "cell": {"a": 6.753, "c": 19.873}, "sites": [["Rb", "9d", 0.5, 0, 0.5], ["Tl", "9e", 0.5, 0, 0], ["Ge", "3a", 0, 0, 0], ["O", "6c", 0, 0, 0.273], ["O", "18h", 0.1431, 0.8569, 0.0552]]}}, "values": {"formation_energy_eV_per_atom": -1.244, "energy_above_hull_meV_per_atom": 76, "cohesive_energy_eV_per_atom": 3.58, "band_gap_eV": 1.21, "gap_is_direct": false, "least_direct_gap_eV": 1.31, "density_g_per_cm3": 7.08, "volume_Å3_per_atom": 16.72, "magnetic_order": "none", "formation_energy_with_spin_orbit_eV_per_atom": -1.225, "band_gap_with_spin_orbit_eV": 1.2, "least_direct_gap_with_spin_orbit_eV": 1.31, "dimensions_of_bonding": 3, "is_polar": false, "nearest_neighbours_Å": {"Ge–O": 1.97, "Tl–O": 2.25, "Rb–O": 2.84}, "neighbours": {"Rb": "6 O at 2.84 Å", "Tl": "6 O (2 at 2.25 and 4 at 2.33 Å) [TlO₆ octahedron, angles 71 to 109°]", "Ge": "6 O at 1.97 Å [GeO₆ octahedron]", "O1": "3 Tl at 2.25 Å and 3 Rb at 2.84 Å", "O2": "1 Ge at 1.97 Å, 2 Tl at 2.33 Å and 2 Rb at 2.84 Å"}, "shortest_distances_of_other_pairs_Å": {"Rb–Rb": 3.32, "Tl–Tl": 3.32, "Tl–Ge": 3.32, "Rb–Tl": 3.8, "Rb–Ge": 3.8}, "lowest_mixture_of_other_formulas": [{"formula": "RbTl3O5", "space_group": "Pnma", "share_of_atoms": 0.6, "formation_energy_eV_per_atom": -0.937, "structure_is_from": "the Materials Project"}, {"formula": "Rb2GeO3", "space_group": "P2_1/c", "share_of_atoms": 0.4, "formation_energy_eV_per_atom": -1.893, "structure_is_from": "the Materials Project"}], "energy_above_that_mixture_meV_per_atom": 76}, "notes_on_the_results": {"notes": ["Through its 6 O, Tl shares edges with 4 Tl and 2 Ge. Through its 6 O, Ge shares edges with 6 Tl. That count leaves out Rb.", "No moments survive from a start with parallel spins.", "The band gap is indirect, from the zone-boundary point k = (0, 0, 1.5) to Γ. The least direct gap lies at Γ. Here k is in the reciprocal axes of the conventional cell."]}, "run_times": {"relaxation_and_ground_state": ["The learned potential PET-MAD, first guess at the structure, which DFT may not use (15 atoms): 9 s on 4 vCPUs (Intel Xeon).", "Our DFT code, r²SCAN single point, 3 runs (15 atoms): from 7 s (25 k-points) to 20 s (196 k-points) on 4 vCPUs (Intel Xeon), summing to 38 s.", "Our DFT code, r²SCAN relaxation (15 atoms, 50 k-points, 5 steps): 16 s on 4 vCPUs (Intel Xeon).", "Our DFT code, r²SCAN single point with band energies, 2 runs (15 atoms, 50 k-points): 6 s (bands at 13 k-points) and 25 s (bands at 48 k-points) on 4 vCPUs (Intel Xeon).", "Our DFT code, r²SCAN+SOC single point with band energies (15 atoms, 25 k-points, bands at 10 k-points): 10 s on 16 vCPUs (Intel Xeon).", "Together these used 8.9 vCPU-minutes."]}}